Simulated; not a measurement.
{"formula": "RbKS", "space_group": "Pnma", "property": "point defect", "of": {"defect": "K on Rb's site"}, "method": {"name": "HSE06 supercell at one k-point, with the atoms held where r²SCAN+rVV10 left them after a search in PBEsol, and corrected for its size", "program": "VASP 6.6.1, with our DFT code for the band gap and the permittivities, and pydefect 0.10.1 for the correction"}, "notes": ["Charges from +4 to −2 were calculated, in a supercell of 48 atoms whose images lie 12.4 Å apart. There, at one mean-value k-point, away from Γ, VASP relaxed 22 defect structures with PBEsol, and then, with r²SCAN+rVV10, the best at each charge that the defect held. A relaxation stops, often at its first step in the second functional, once it is predicted to gain under 4 meV more in the first or 8 meV in the second, and that gain is counted. One that runs out of steps may have up to 50 meV left. The size correction (after Kumagai and Oba) uses a static permittivity of 7.3 to 8.0 by axis.", "An electron that might trap itself beside it wasn't sought.", "The remaining notes are on the crystal's structure and ground state.", "The gap in r²SCAN+rVV10 is typically 20 to 30% too narrow, by our tests."], "caution": "Some of these results are doubtful; see the notes after them.", "values": {"stable_charges": null, "transition_levels": null}, "structure": {"cell": {"a": 8.135, "b": 4.977, "c": 9.38}, "sites": [["Rb", "4c", 0.0209, 0.25, 0.1821], ["K", "4c", 0.1502, 0.25, 0.576], ["S", "4c", 0.2635, 0.25, 0.8923]], "relaxed_in": "r²SCAN+rVV10", "starting_structure": "a calculated one from the Materials Project"}, "ground_state": {"method": "r²SCAN+rVV10", "program": "our DFT code", "energy_above_hull_meV_per_atom": 0, "magnetic_order": "none"}, "notes_on_the_results": {"notes": ["VASP then ran HSE06 on two of the defect's structures and on the perfect cell, with the atoms held. Those are the states that were stable in r²SCAN or might become so, and the hybrid hasn't tested any other charge. The valence-band top is the perfect cell's highest level, moved by r²SCAN's step from its k-point to the true top, and the gap of 3.4 eV is HSE06's by our DFT code.", "Its levels in HSE06 aren't settled, since the study in r²SCAN, with self-interaction taken out, traps a hole on it, and the hybrid binds it less than that study does, and by under 0.6 eV if at all, on a structure from that study.", "Counting from the valence-band top, the study from r²SCAN+rVV10's energies, in the same gap, has (+1/0) at 0.34 eV. That study's energy at a charge of +1 isn't plain r²SCAN's, whose self-interaction tends to spread a carrier. The trapped hole's energy is taken from its orbital, as calculated in the same structure without that carrier. Not all of that study's levels are settled.", "These further numbers aren't settled. By HSE06's own states, at +1 and 0, (+1/0) lies 0.20 eV inside the valence band, and the charge is 0 throughout the gap. The energy of so spread a hole depends on the cell. At its one k-point, the perfect crystal's highest filled level lies 0.08 eV below the valence-band top, and the hole gains up to 0.09 eV by exchange with itself.", "The remaining notes are on the crystal's structure and ground state.", "Learned potentials relaxed some other structures of this formula and put them higher, and DFT didn't calculate them, so one may still be lower."], "on_the_method": {"known_error": "This sort of defect wasn't checked systematically, but donors' levels deeper than 0.1 eV were 0.3 eV from measured ones on average, and anion vacancies' 0.5 eV."}}, "run_times": {"this_property": ["Our DFT code, r²SCAN single point, 2 runs (12 atoms): 12 s (24 k-points) and 26 s (108 k-points) on 4 vCPUs (AMD EPYC).", "Our DFT code, r²SCAN single point with band energies (12 atoms, 24 k-points, bands at 54 k-points): 8 s on 16 vCPUs (AMD EPYC).", "Our DFT code, r²SCAN single point with band energies (12 atoms, 24 k-points, bands at 4 k-points): 13 s on 4 vCPUs (AMD EPYC).", "Our DFT code, HSE06 single point (12 atoms, 45 k-points): 69 s on 16 vCPUs (AMD EPYC).", "Our DFT code, r²SCAN single point with band energies (12 atoms, 54 k-points, bands at 4 k-points): 10 s on 4 vCPUs (AMD EPYC).", "Our DFT code, r²SCAN DFPT Γ-point phonons, permittivity and Born charges with their ground state (12 atoms, 54 k-points, further k-points of its own for the field's response): 37 s on 16 vCPUs (AMD EPYC).", "pydefect, finite-size charge corrections, 26 runs: 2 to 4 s each on 4 vCPUs (AMD EPYC), summing to 60 s.", "Its runs, timed or not, include those on the perfect crystal, and the semilocal search for the defect's structures."]}}